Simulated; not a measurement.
{"formula": "K2Hg3Sn2S8", "space_group": "Aea2", "property": "relaxed structure and formation energy", "method": {"name": "r²SCAN+rVV10", "program": "dft", "known_error": "On compounds with a large volume per atom in our tests, it missed measured formation enthalpies by 0.06 eV per atom and volumes by 1.7% on average. Its competing phases and elements may have used any of our builds. Put on one zero, their energies agreed within 0.13 meV per atom in nine of ten, but about one magnetic run in fifty ended in another state."}, "notes": ["A learned potential took the relaxation's first steps, and DFT finished it. No distortion of lower symmetry was looked for, except any that an order of spins or orbitals brings, so the crystal may be unstable against one.", "The values with spin–orbit coupling rest on a further run, with no atom moved. All the others leave it out.", "The hull is built from a list of measured and predicted phases of these elements, in the same method. Most of those were relaxed by a learned potential and then loosely by DFT, which in a few left the potential's cell as it was.", "A label such as Hg1 counts that element's sites, in the structure's order.", "Our list of phases has no other structure of this formula, so none was compared.", "The gap in r²SCAN+rVV10 is typically 20 to 30% too narrow, by our tests."], "values": {"formation_energy_eV_per_atom": -0.655, "energy_above_hull_meV_per_atom": 1, "cohesive_energy_eV_per_atom": 3.03, "band_gap_eV": 1.55, "gap_is_direct": false, "least_direct_gap_eV": 2.23, "density_g_per_cm3": 4.8, "volume_Å3_per_atom": 27.06, "magnetic_order": "none", "formation_energy_with_spin_orbit_eV_per_atom": -0.656, "band_gap_with_spin_orbit_eV": 1.54, "least_direct_gap_with_spin_orbit_eV": 2.23, "dimensions_of_bonding": 3, "is_polar": true, "nearest_neighbours_Å": {"Sn–S": 2.35, "Hg–S": 2.36, "K–S": 3.2}, "neighbours": {"K": "8 S at 3.20 to 3.58 Å [KS₈ triangular dodecahedron]", "Hg1": "4 S (2 at 2.36 and 2 at 3.14 Å, the nearest two 177° apart) [HgS₄, with angles of 86, 92, 120 and 177°; 2 more S at 3.55 Å]", "Hg2": "4 S (2 at 2.43 to 2.44 and 2 at 2.83 to 2.87 Å, the nearest two 171° apart) [HgS₄, with angles of 89 to 171°]", "Sn": "4 S at 2.35 to 2.43 Å [SnS₄ tetrahedron, angles 106 to 113°]", "S1 and S2": "1 Hg at 2.36 to 2.43 Å, 1 Sn at 2.42 to 2.43 Å (Hg–S–Sn 98 to 99°) and 2 K at 3.22 to 3.44 Å", "S3": "1 Sn at 2.41 Å, 2 Hg at 2.44 and 3.14 Å and 2 K at 3.21 and 3.51 Å", "S4": "1 Sn at 2.35 Å, 2 Hg at 2.83 and 2.87 Å and 2 K at 3.20 and 3.58 Å"}, "shortest_distances_of_other_pairs_Å": {"Hg–Sn": 3.6, "K–Hg": 3.82}, "lowest_mixture_of_other_formulas": [{"formula": "K2Sn2S5", "space_group": "C2/c", "share_of_atoms": 0.6, "formation_energy_eV_per_atom": -0.933, "structure_is_from": "the Materials Project"}, {"formula": "HgS", "space_group": "P3_221", "share_of_atoms": 0.4, "formation_energy_eV_per_atom": -0.242, "structure_is_from": "the Materials Project"}], "energy_above_that_mixture_meV_per_atom": 1}, "measured": ["Measured at an unlisted temperature: a = 19.563 Å, b = 9.853 Å and c = 8.467 Å (Liao et al., Journal of the American Chemical Society, 2003; COD 4114010). The relaxed volume is 0.5% smaller. In the measured cell, the relaxed fractional coordinates put every atom within 0.11 Å of its measured place.", "The measured optical gap is 2.4 eV, at an unstated temperature, taken here to be of the form with space group Aea2 (quoted by Reshak and Azam, Optical Materials, 2014).", "Measured: band gap 2.4 eV (α, orthorhombic).", "Measured: band gap 2.39 eV (α, orthorhombic).", "Measured: density 4.816 g/cm³ (α, orthorhombic, X-ray density).", "Measured: volume 27.20 Å³/atom (293 K, diffraction)."], "structure": {"cell": {"a": 19.596, "b": 9.959, "c": 8.32}, "sites": [["K", "8b", 0.1203, 0.213, 0], ["Hg", "4a", 0, 0, 0.3497], ["Hg", "8b", 0.2448, 0.4648, 0.1837], ["Sn", "8b", 0.1315, 0.2188, 0.5017], ["S", "8b", 0.0275, 0.2308, 0.3432], ["S", "8b", 0.124, 0.0163, 0.6608], ["S", "8b", 0.1331, 0.4212, 0.6614], ["S", "8b", 0.2308, 0.2158, 0.343]], "relaxed_in": "r²SCAN+rVV10", "before_relaxation": {"source": "a measured one from the Crystallography Open Database", "space_group": "Aea2", "cell": {"a": 19.563, "b": 9.853, "c": 8.467}, "sites": [["K", "8b", 0.1163, 0.2066, 0], ["Hg", "4a", 0, 0, 0.3543], ["Hg", "8b", 0.2452, 0.4607, 0.1953], ["Sn", "8b", 0.1332, 0.215, 0.5071], ["S", "8b", 0.0308, 0.2302, 0.3483], ["S", "8b", 0.125, 0.0108, 0.6609], ["S", "8b", 0.1328, 0.4167, 0.665], ["S", "8b", 0.233, 0.2126, 0.3537]]}}, "notes_on_the_results": {"notes": ["Through its 4 S, Hg1 shares corners with 2 Hg (Hg–S–Hg 137°) and 4 Sn. Through its 4 S, Hg2 shares corners with 3 Hg (Hg–S–Hg 122 to 137°) and 4 Sn. Through its 4 S, Sn shares corners with 6 Hg. That count leaves out K.", "The formation energy is relative to bcc K, solid Hg, grey Sn and orthorhombic S₈.", "The relaxed crystal is itself among the listed phases, one from the Materials Project, and the Materials Project or the COD lists a sample in its space group.", "No moments survive from a start with parallel spins.", "The band gap is indirect, from the zone-boundary point k = (0, 1, 0) to Γ. The least direct gap lies at Γ. Here k is in the reciprocal axes of the conventional cell."]}, "run_times": {"relaxation_and_ground_state": ["r²SCAN+rVV10 single point, 2 runs (30 atoms): 16 s (16 k-points, spin-polarised) and 30 s (50 k-points) on 16 vCPUs (AMD EPYC).", "r²SCAN+rVV10 single point (30 atoms, 9 k-points): 29 s on 4 vCPUs (Intel Xeon).", "r²SCAN+rVV10 relaxation (30 atoms, 16 k-points, 7 steps): 86 s on 16 vCPUs (Intel Xeon).", "r²SCAN+rVV10 single point with band energies, 2 runs (30 atoms, 16 k-points): 14 s (bands at 8 k-points) and 57 s (bands at 35 k-points) on 16 vCPUs.", "r²SCAN+rVV10+SOC single point with band energies (30 atoms, 9 k-points, bands at 12 k-points): 44 s on 16 vCPUs (AMD EPYC).", "Together these used 68 vCPU-minutes."]}}